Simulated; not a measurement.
{"formula": "SmYGeBr2", "space_group": "P3m1", "property": "effective masses", "method": {"name": "r²SCAN+rVV10 without spin–orbit coupling or phonons, as the bare bands' conductivity masses, averaged over each edge's carriers at 300 K", "program": "Our DFT code and BoltzTraP2 26.3.1"}, "notes": ["A carrier's mass is the harmonic mean over directions.", "The distance to the next band is the least at one k-point, among the states within 0.1 eV of the edge.", "Real 4f levels, which are left out, can lie within the gap, and then take the place of a band edge.", "Spin–orbit coupling splits a degenerate valence top, and can make the holes' density-of-states mass lighter.", "The remaining notes are on the crystal's structure and ground state.", "Sm is calculated as trivalent, with its 4f electrons held in the core, so their moment and levels are left out. Its PAW file is pslibrary's, regenerated with an added f projector that was set by agreement with VASP.", "Sm's empty 4f level may really lie below the conduction band, and narrow the gap. Sm is really divalent in salts such as its diiodide, but is held trivalent here. So this crystal may really lie above a mixture that holds Sm²⁺."], "caution": "Some of these results are doubtful; see the notes after them.", "structure": {"cell": {"a": 4.162, "c": 9.83}, "sites": [["Sm", "1a", 0, 0, 0], ["Y", "1b", "1/3", "2/3", 0.3278], ["Ge", "1c", "2/3", "1/3", 0.1667], ["Br", "1a", 0, 0, 0.5029], ["Br", "1b", "1/3", "2/3", 0.8178]], "relaxed_in": "r²SCAN+rVV10", "starting_structure": "a calculated one from the Open Quantum Materials Database"}, "values": {"electron_mass_mₑ": 0.31, "electron_masses_by_direction_mₑ": {"in the ab plane": 0.23, "along c": 1.1}, "electron_density_of_states_mass_mₑ": 1.1, "effective_density_of_conduction_states_at_300_K_per_cm3": 2.7e+19, "conduction_bottom_at": "M", "distance_to_the_next_conduction_band_eV": 2.41, "hole_mass_mₑ": 1.1, "hole_masses_by_direction_mₑ": {"in the ab plane": 0.77, "along c": 16}, "hole_density_of_states_mass_mₑ": 2.4, "effective_density_of_valence_states_at_300_K_per_cm3": 9.6e+19, "valence_top_at": "Γ", "distance_to_the_next_valence_band_eV": 0.0}, "ground_state": {"method": "r²SCAN+rVV10", "program": "our DFT code", "energy_above_hull_meV_per_atom": 2, "magnetic_order_without_4f_moments": "none"}, "notes_on_the_results": {"notes": ["Two bands meet at the valence top, to within 5 meV.", "The gap of these bands, 0.26 eV, is well under HSE06's, 0.45, so a light band's mass is probably too light.", "The remaining notes are on the crystal's structure and ground state.", "In r²SCAN+rVV10, a gap as narrow as this crystal's is often half the real one, or less."], "on_the_method": {"known_error": "These bands' gap is far from HSE06's, which our tests don't cover, and a light band's mass can then be off by a factor of two or more."}}, "run_times": {"this_property": ["Our DFT code, r²SCAN+rVV10 single point with band energies (5 atoms, 243 k-points, bands at 54 k-points): 12 s on 4 vCPUs (Intel Xeon).", "Our DFT code, r²SCAN+rVV10 single point with band energies, 5 runs (5 atoms, 243 k-points): from 10 s (bands at 217 k-points) to 14 s (bands at 320 k-points) on 16 vCPUs (Intel Xeon), summing to 58 s.", "BoltzTraP2, band interpolation and Boltzmann transport (5 atoms, 3 bands, 737 irreducible k-points): 36 s on 4 vCPUs (AMD EPYC).", "Together these used 19 vCPU-minutes."]}}